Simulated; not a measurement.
{"formula": "Mg8Pt2Ga", "space_group": "C2/m", "property": "orbital make-up of the electronic states", "method": {"name": "r²SCAN, with Löwdin's projections of the states", "program": "our DFT code", "known_error": "In our tests on 61 crystals, our DFT code and VASP agreed within 0.05 eV on a centre and 1 point on a share nine times in ten, but another choice of orbitals often changes a share by 10 to 60% of itself, and typically moves a centre by 0.1 eV, or by 0.3 for an early metal's d and 0.7 for a metal's p."}, "notes": ["Our DFT code projects the states on free atoms' orbitals, made orthogonal by Löwdin's method, and our own script averages over energy, so counts and shares are approximate.", "A shell's centre is the mean energy of the middle 80% of its filled states, over all its element's atoms, and its marks are the means around their 10% and 90% points. Its count includes its share of the bonds, so a formally empty shell has one too.", "Energies are from the Fermi level, and states are counted down to −12 eV, or −17 for Ga 4s and Ga 4p. A shell may have gaps between its marks, so its centre is a mean and needn't be a level. Weight in a distant band can pull a mark far out, and the centre too.", "Densities of states are of both spins, and are converged to about 5%, except beside narrow peaks and in dips. Those at the Fermi level are averaged over about 0.1 eV, so beside a steep edge they take in its tail.", "These states are calculated without spin–orbit coupling, which would split Pt 5d."], "caution": "Some of these results are doubtful; see the notes after them.", "values": {"filled_shells": {"Pt 5d": {"electrons_per_atom": 9.5, "centre_eV": -3.46, "lower_mark_eV": -4.2, "upper_mark_eV": -2.5}, "Ga 4s": {"electrons_per_atom": 1.7, "centre_eV": -6.32, "lower_mark_eV": -8.1, "upper_mark_eV": -2.6}, "Ga 4p": {"electrons_per_atom": 3.9, "centre_eV": -2.31, "lower_mark_eV": -4.8, "upper_mark_eV": -0.5}}, "states_at_the_fermi_level_per_eV_per_atom": 0.29, "mean_states_per_eV_per_atom_in_ranges_from_the_fermi_level": {"−1.5 to 0 eV": 0.34, "−0.3 to 0 eV": 0.3, "0 to 0.3 eV": 0.31, "0 to 1.5 eV": 0.3}, "shares_at_the_fermi_level_percent": {"Ga 4p": 16, "Pt 5d": 7, "Ga 4s": 1, "the rest": 76}, "states_at_the_fermi_level_per_eV_per_atom_of_its_element": {"Pt 5d": 0.11, "Ga 4s": 0.047, "Ga 4p": 0.52}}, "structure": {"cell": {"a": 15.422, "b": 4.491, "c": 6.567, "beta": 113.11}, "sites": [["Mg", "4i", 0.1082, 0, 0.4496], ["Mg", "4i", 0.1717, 0, 0.936], ["Mg", "4i", 0.3089, 0, 0.7231], ["Mg", "4i", 0.4769, 0, 0.2433], ["Pt", "4i", 0.3212, 0, 0.3249], ["Ga", "2a", 0, 0, 0]], "relaxed_in": "r²SCAN", "starting_structure": "a calculated one from the Alexandria database"}, "ground_state": {"method": "r²SCAN", "program": "our DFT code", "energy_above_hull_meV_per_atom": 20, "magnetic_order": "none"}, "notes_on_the_results": {"notes": ["Within 1.5 eV of the Fermi level the density of states, per eV and atom and averaged over about 0.1 eV, is highest (0.39) at −1.30 eV. Within 1.5 eV of the Fermi level it is lowest (0.26) at +1.20 eV.", "The rest of the states lies in shells that aren't named, such as most elements' outer s, or in no orbital, as between the atoms. At the Fermi level it is so large that the named shells are a poor description. Most metals' empty p shells aren't projected on, so their neighbours' counts and shares take in part of that weight."]}, "run_times": {"this_property": ["Our DFT code, r²SCAN single point with density of states (11 atoms, 384 k-points, 2,475-point k-mesh for the density of states): 60 s on 16 vCPUs (AMD EPYC)."]}}